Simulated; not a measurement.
{"formula": "NaInPu2Cl8", "space_group": "P2/m", "property": "magnetic ground state among collinear orders", "method": {"name": "r²SCAN+U (U = 1 eV on Pu)", "program": "dft", "known_error": "Our tests don't give its error for the magnetic order of a compound of Np or Pu, and it can choose the wrong order, or give one to a crystal that really has none."}, "notes": ["The moments are spins alone, and a site's is that within a sphere whose radius is about 0.4 of its atom's shortest bond.", "The values with spin–orbit coupling rest on a further run, with no atom moved and the spins started along c. All the others leave it out. A small change in an actinide's spin doesn't show that the coupling matters little.", "The moments on plutonium are the spins alone, without the orbital moment, which opposes the spin and is usually as large or larger. The real moments on plutonium, and their order, may be quite different, or they may vanish. With five 5f electrons plutonium's real moment is about 1 μB at most, and with six it is zero, so a larger spin here doesn't mean a larger real moment."], "caution": "Some of these results are doubtful; see the notes after them.", "values": {"magnetic_order": "antiferromagnetic", "kind_of_order_is_decided_in_this_method": true, "net_moment_μB_per_formula_unit": 0.0, "site_moments_μB": {"Pu": [4.7, -4.7]}, "with_spin_orbit": {"sizes_of_spin_moments_μB": {"Pu": 4.53}}, "without_it_on_the_same_k_points": {"sizes_of_spin_moments_μB": {"Pu": 4.7}}, "list_of_orders": [{"order": "spins opposed in all of the Pu–Pu pairs at 4.23 Å, all at 4.42 Å, none at 6.62 Å and all at 6.65 Å", "energy_meV_per_magnetic_atom": -0.8}, {"order": "spins opposed in all of the Pu–Pu pairs at 4.23 Å, all at 4.42 Å, all at 6.62 Å and none at 6.65 Å", "energy_meV_per_magnetic_atom": -0.8}, {"order": "spins opposed in all of the Pu–Pu pairs at 4.23 Å, all at 4.42 Å, all at 6.62 Å and all at 6.65 Å", "energy_meV_per_magnetic_atom": -0.8}, {"order": "the ground state's order (spins opposed in all of the Pu–Pu pairs at 4.23 Å, all at 4.42 Å, none at 6.62 Å and none at 6.65 Å)", "energy_meV_per_magnetic_atom": -0.8}, {"order": "parallel spins", "energy_meV_per_magnetic_atom": 0}]}, "structure": {"cell": {"a": 6.621, "b": 8.658, "c": 6.649, "beta": 93.62}, "sites": [["Na", "1a", 0, 0, 0], ["In", "1b", 0, 0.5, 0], ["Pu", "2l", 0.5, 0.2446, 0.5], ["Cl", "2m", 0.2797, 0, 0.6483], ["Cl", "2n", 0.2826, 0.5, 0.6264], ["Cl", "4o", 0.2552, 0.2277, 0.1649]], "relaxed_in": "r²SCAN+U (U = 1 eV on Pu)", "starting_structure": "a calculated one from the Alexandria database"}, "ground_state": {"method": "r²SCAN+U", "program": "dft", "energy_above_hull_meV_per_atom": 61}, "notes_on_the_results": {"notes": ["By their coarse meshes of k-points, the list's energies can be several meV off.", "The lowest orders that were compared lie within 1 meV per magnetic atom of each other, so in this method the crystal would order only below about 10 K, if at all, unless other pairs of spins couple more strongly.", "Spins are opposed in all of the Pu–Pu pairs at 4.23 Å and in all at 4.42 Å. The spins form alternating (010) layers, 4.2 to 4.4 Å apart.", "This is the lowest state found from 16 collinear starts. The list's distances and energies, per Pu, are from rougher runs with fewer k-points, on the structure relaxed from parallel spins. With the full k-points, and relaxed only where that promised a gain, this state lies 0.8 meV per Pu below parallel spins. Relaxing this order promised next to no gain, so its structure is the one to which the parallel start relaxed. The list leaves out further states, from −0.4 up.", "The electrons with a U may settle in several states, and this is the lowest that a search found in this cell."]}}